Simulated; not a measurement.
{"formula": "VNi2Rh", "space_group": "Pmmn", "property": "magnetic ground state among collinear orders", "method": {"name": "r²SCAN", "program": "dft", "known_error": "On metals of V to Ni other than oxides and halides in our tests, it told rightly whether a magnet has a net moment or is an antiferromagnet in 82 of 96, made strong magnets' net moments 14% too large on average, and gave moments to 13 of 22 that have no magnetic order. Its competing phases and elements may have used any of our builds. Put on one zero, their energies agreed within 0.13 meV per atom in nine of ten, but about one magnetic run in fifty ended in another state."}, "values": {"magnetic_order": "none", "kind_of_order_is_decided_in_this_method": true, "net_moment_μB_per_formula_unit": 0.0}, "structure": {"origin_choice": 2, "cell": {"a": 4.104, "b": 5.092, "c": 4.5}, "sites": [["V", "2a", 0.25, 0.25, 0.1685], ["Ni", "4e", 0.25, 0.5004, 0.6565], ["Rh", "2b", 0.25, 0.75, 0.1626]], "relaxed_in": "r²SCAN", "starting_structure": "a calculated one from the Alexandria database"}, "ground_state": {"method": "r²SCAN", "program": "dft", "energy_above_hull_meV_per_atom": 6}, "notes_on_the_results": {"notes": ["No lower state came from starting with parallel or opposed spins. The first, coarse run had moments, which died in the relaxation."]}}